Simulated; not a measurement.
{"formula": "MnRu5Ga6", "space_group": "Immm", "property": "Bader charges", "method": {"name": "r²SCAN, with Bader's analysis of the density", "program": "our DFT code", "known_error": "In our tests on over 100 crystals, our DFT code's and VASP's mean charges of an element differed by 0.01 e in the median, and by about 0.3 e at most, in perchlorates, where our DFT code's match a calculation with all the electrons."}, "notes": ["Sites are numbered by element in the order of the structure's list, and are given only where an element's atoms differ by 0.05 e or more.", "A Bader charge is not an oxidation state: in a salt it's usually smaller, and in an alloy it also counts how the atoms share the space.", "Our own script averages the atoms' charges, and gives any maximum of the density on a bond between two like atoms of a non-metal or metalloid to those atoms.", "Electrons between the atoms, as in an electride, count as an atom's unless the density has a maximum there.", "The remaining notes are on the crystal's structure and ground state.", "r²SCAN can give a metal moments that are too large, or that the real one lacks, and can choose the wrong order."], "structure": {"cell": {"a": 4.229, "b": 6.078, "c": 12.718}, "sites": [["Mn", "2a", 0, 0, 0], ["Ru", "2d", 0.5, 0, 0.5], ["Ru", "4i", 0, 0, 0.3304], ["Ru", "4j", 0.5, 0, 0.1507], ["Ga", "4h", 0, 0.2293, 0.5], ["Ga", "8l", 0, 0.2598, 0.1726]], "relaxed_in": "r²SCAN", "starting_structure": "a calculated one from the Alexandria database"}, "values": {"mean_charges_e": {"Mn": 0.6, "Ru": -0.68, "Ga": 0.46}, "charges_of_unlike_sites_e": {"Ru1": -0.73, "Ru2": -0.64, "Ru3": -0.69, "Ga1": 0.43, "Ga2": 0.48}, "mean_basin_volumes_Å3": {"Mn": 11.5, "Ru": 16.7, "Ga": 11.4}}, "ground_state": {"method": "r²SCAN", "program": "our DFT code", "energy_above_hull_meV_per_atom": 11, "magnetic_order": "antiferromagnetic"}, "run_times": {"this_property": ["Our DFT code, r²SCAN single point with Bader charges (24 atoms, 256 k-points, spin-polarised): 96 s on 16 vCPUs (AMD EPYC)."]}}